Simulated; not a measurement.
{"formula": "Ba2MgSi2O7", "space_group": "C2/c", "property": "electronic permittivity and Born charges", "method": {"name": "HSE06 perturbation theory, with the ions held, on the structure from r²SCAN", "program": "dft", "known_error": "In our tests of HSE06 on 19 crystals without moments, the electronic permittivity was typically 2% from the measured one, and at worst 35% too low."}, "notes": ["The indices and the reflectance, at normal incidence, hold well below the gap and above the vibrations, and the polarisability is by Clausius and Mossotti's relation. A single permittivity is a mean over directions, and the single index and the reflectance follow from the mean electronic permittivity. The principal indices are listed lowest first, and the birefringence is their spread.", "Tensors have x along a and y in the plane of a and b, and a Born tensor is that of the atom at its site's listed position, with a row for each direction of the field. An element's sites are numbered in the structure's order.", "The structure's stability wasn't tested in HSE06.", "The remaining notes are on the crystal's structure and ground state.", "The gap in r²SCAN is typically 20 to 30% too narrow, by our tests."], "values": {"electronic_permittivity": 2.78, "refractive_index": 1.67, "principal_refractive_indices": [1.653, 1.673, 1.676], "birefringence": 0.023, "reflectance_below_the_gap": 0.063, "electronic_polarisability_Å3_per_formula_unit": 15.9, "electronic_permittivity_tensor": [[2.78, 0, -0.03], [0, 2.81, 0], [-0.03, 0, 2.75]], "born_charges_e": [{"site": "Ba", "mean": 2.63, "tensor": [[2.63, -0.07, -0.05], [-0.03, 2.7, -0.02], [-0.05, 0.05, 2.58]]}, {"site": "Mg", "mean": 1.98, "tensor": [[2.12, 0, 0.03], [0, 1.66, 0], [0.04, 0, 2.17]]}, {"site": "Si", "mean": 2.9, "tensor": [[2.89, -0.04, -0.15], [0.18, 3.05, -0.06], [-0.17, 0.04, 2.75]]}, {"site": "O1", "mean": -1.9, "tensor": [[-2.41, 0, 0.71], [0, -1.4, 0], [0.69, 0, -1.88]]}, {"site": "O2", "mean": -1.82, "tensor": [[-1.72, -0.01, -0.04], [0.02, -1.71, 0.16], [-0.09, 0.2, -2.04]]}, {"site": "O3", "mean": -1.9, "tensor": [[-1.68, 0.09, 0.07], [-0.02, -2.4, -0.08], [0.07, -0.12, -1.63]]}, {"site": "O4", "mean": -1.85, "tensor": [[-1.99, -0.19, -0.19], [-0.19, -1.76, -0.09], [-0.14, -0.04, -1.8]]}]}, "structure": {"cell": {"a": 8.429, "b": 10.739, "c": 8.463, "beta": 110.77}, "sites": [["Ba", "8f", 0.2264, 0.0437, 0.4742], ["Mg", "4e", 0, 0.7417, 0.25], ["Si", "8f", 0.1145, 0.2835, 0.1367], ["O", "4e", 0, 0.3343, 0.25], ["O", "8f", 0.0291, 0.3523, 0.9551], ["O", "8f", 0.1105, 0.1337, 0.132], ["O", "8f", 0.1983, 0.1567, 0.7673]], "relaxed_in": "r²SCAN", "starting_structure": "a calculated one from the Materials Project"}, "ground_state": {"method": "r²SCAN", "program": "dft", "energy_above_hull_meV_per_atom": 0, "magnetic_order": "none"}, "run_times": {"this_property": ["HSE06 single point (24 atoms, 8 k-points): 17 s on 16 vCPUs (AMD EPYC).", "HSE06 DFPT permittivity and Born charges with their ground state (24 atoms, 8 k-points): 6.8 min on 16 vCPUs (AMD EPYC).", "Together these used 1.9 vCPU-hours."]}}